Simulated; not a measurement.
{"fragment": "CH2C", "formula": "C2H2", "face": "CoSi(100)", "about": "Part of a network of reactions for the thermal atomic layer deposition of CoSi on itself. The slab was cut from the crystal at rev-vdW-DF2's lattice (a = 4.419 Å), and is 7.5 Å thick, with its lowest 50% of atoms held and Co and Si outermost. In rev-vdW-DF2 it had the lowest surface energy, by only 1 to 3%, of 29 endings of 6 low-index faces that aren't polar, each in its smallest cell, at chemical potentials midway between those of the film's equilibria with its two neighbouring solids. In rev-vdW-DF2's tests of this slab with Cl, CO and an adatom, a finer k-mesh than the energies' moved an energy of adsorption by up to 0.008 eV (0.5%), a wider cell (where the site was the same) by 0.005 eV (0.3%), and more held layers by 0.01 eV (0.7%), where the percentages are of those energies' mean size. The clean slab has no moment in rev-vdW-DF2, but r²SCAN+rVV10 has a magnetic state that is 20 meV an atom lower, which isn't used.", "method": "Plane-wave PAW DFT. rev-vdW-DF2 made the structures and vibrations, from starts that learned potentials proposed, and r²SCAN+rVV10, optB88-vdW and RPBE are single points on those structures. optB88-vdW is close kin to rev-vdW-DF2, so their agreement shows little, and RPBE has no dispersion, so it binds large fragments too weakly. A star marks what is adsorbed. Each fragment is alone in its cell on a clean face, where a film that grows is crowded and rough. Energies are electronic, with no zero-point energy unless they say so. The slab is Co48Si48, with its lowest 48 atoms held, in a cell of 1.17 nm² by 22.5 Å, with a dipole correction. Its k-mesh is 2×2 shifted for structures and 3×3 for energies, which are extrapolated from a Gaussian smearing of 0.2 eV. Each energy had a search for lower electronic states. rev-vdW-DF2's also tested for a magnet, and the other methods have spin only where it found one. Free molecules and solids were relaxed in rev-vdW-DF2 too, in cells and meshes of their own, and each method has one cutoff for them and the slab. Atoms count as bonded within 1.22 times the sum of their covalent radii plus 0.1 Å, and hollows of different stacking aren't told apart. Wavenumbers are with the slab held still, so by the reduced mass the stretch of a bond to one of its atoms is too low, by up to about half where that atom is much the lighter.", "search": "The learned potential PET-MAD relaxed 40 starts, which were made by docking it at random sites. It then tried 16 changes to the lowest. Another learned potential relaxed 96 more starts. DFT relaxed 5 of the proposed structures.", "known_errors": ["Against 9 binding energies of H, O and small molecules on Ru, Rh and Ir, derived from measurements, the mean absolute error was 0.33 eV (29% of the mean size) in rev-vdW-DF2, 0.49 (43%) in r²SCAN+rVV10, 0.33 (29%) in optB88-vdW and 0.29 (25%) in RPBE. In rev-vdW-DF2, all of them were too strong. RPBE's error is mostly that of NH₃ and two alkanes, which it binds too weakly or not at all. In rev-vdW-DF2, 7 differences between them of over 0.2 eV (0.61 on average) were 25% off, and 100% had the right sign. So rev-vdW-DF2 missed our pass mark (0.2 eV and 25%, with differences under 50% off and 85% right in sign). Trends between faces are barely tested. No measured case had a halogen, a precursor or a large ligand, or was on Mo or a compound.", "A random 75 early fragments were searched again, about three times as hard and from another seed. In rev-vdW-DF2 that found a state over 0.1 eV lower (3% of a mean formation energy) in 6 of them, by at most 0.8 eV. The larger ones among them had had about 50 to 65 starts on PET-MAD, where later ones have 112."], "formation_energy_eV": {"reaction": "2 CH4(g) → CH2C* + 3 H2(g)", "rev-vdW-DF2": 2.39, "r²SCAN+rVV10": 2.59, "optB88-vdW": 2.41, "RPBE": 3.13, "range": "0.74 eV, 28% of their mean size (0.20 eV without RPBE)", "signs": "agree"}, "in_rev-vdW-DF2": {"bonded": "C to 2 Co and 1 Si; C to 1 Co", "bonds_to_the_slab_Å": {"C1–Si(s)": [1.81], "C1–Co(s)": [1.96, 2.0], "C2–Co(s)": [2.12]}, "own_bonds_Å": {"C1–C2": 1.39, "C2–H3": 1.09, "C2–H4": 1.1}, "bader_charge_e": -1.09, "bader_charges_e": {"C1": -1.06, "C2": -0.1, "H3": 0.04, "H4": 0.03}, "work_function_eV": {"clean": 4.79, "with_it": 4.68}, "d_band_centre_of_the_bonded_atoms_when_clean_eV": -1.2, "largest_move_of_a_slab_atom_Å": 0.38, "wavenumbers_cm-1": "184 250 351 504 509 677 882 998 1319 1446 2987 3060", "poses_and_their_eV_above_it_on_the_structures_mesh": [["C to 2 Co and 1 Si; C to 1 Co", 0.0], ["C to 2 Co and 1 Si; C to 1 Co", 0.13], ["C to 1 Co and 2 Si; C to 1 Co", 0.14], ["C to 2 Co and 2 Si; C to 1 Co", 0.29], ["C to 2 Co and 2 Si; C to 2 Co", 0.34]], "structure_Å": "C1 0.00 0.00 0.90; C2 0.84 -0.50 1.90; H3 0.45 -1.19 2.66; H4 1.76 0.02 2.18; Co(s) 0.31 1.12 -0.72; Si(s) -1.58 -0.33 0.09; Co(s) 1.03 -1.38 -0.02"}, "run_times": ["a search for a fragment's poses with the learned potential PET-MAD (100 atoms): 240 s on 16 vCPUs (AMD EPYC).", "relaxations with a learned potential, and not DFT (100 atoms): 9 s on one shared H100.", "rev-vdW-DF2 relaxation of a slab, 6 runs (96 to 100 atoms): 26 to 137 s each on 16 vCPUs (AMD EPYC).", "rev-vdW-DF2 single point on a slab, with a search for lower electronic states, 3 runs (96 to 100 atoms): 20 to 623 s each on 16 vCPUs (AMD EPYC).", "r²SCAN+rVV10 single point on a slab, with a search for lower electronic states, 2 runs (96 to 100 atoms): 140 to 270 s each on 16 vCPUs (AMD EPYC).", "optB88-vdW single point on a slab, with a search for lower electronic states, 2 runs (96 to 100 atoms): 38 to 95 s each on 16 vCPUs (AMD EPYC).", "RPBE single point on a slab, with a search for lower electronic states, 2 runs (96 to 100 atoms): 33 to 59 s each on 16 vCPUs (AMD EPYC).", "rev-vdW-DF2 force constants of an adsorbate by finite differences in the DFT code (100 atoms): 585 s on 16 vCPUs (AMD EPYC)."]}